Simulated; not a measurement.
{"formula": "MnAmSe3", "space_group": "Cmcm", "property": "electric field gradients and quadrupole couplings", "method": {"name": "r²SCAN", "program": "dft", "known_error": "In our tests on 74 crystals, none a known magnet or with a U, 83 quadrupole couplings lay typically 10% from the measured ones, but small ones can be far off, and in four salts with nearly degenerate d orbitals Fe's Mössbauer splittings were mostly 1.6 to 3 times too large."}, "notes": ["The gradients are for atoms at rest. Vzz is the tensor's principal value of largest size. A coupling is the size of eQVzz/h, for the isotope's tabulated quadrupole moment Q (Stone, IAEA, INDC(NDS)-0833, 2021). A site's number counts its element's sites in the structure's order.", "Spin–orbit coupling is left out, which can move the gradients at and beside Am. In our tests it moved some heavy elements' by next to nothing, and Bi's in Bi₂Se₃ by over half.", "The gradients are those of the magnetic state, whose order, uneven filling of the orbitals or slight distortion can give a site a gradient or an asymmetry that the structure's symmetry forbids. Where it makes a site's atoms differ, the largest is given. An NQR line leaves out the hyperfine field of that order, which would split it.", "The remaining notes are on the crystal's structure and ground state.", "Nearly all the compounds of Am from which the hull is built are copies of like elements' compounds, so a missing competing phase is likelier than usual.", "A partly filled 5f shell has several states in r²SCAN, and a calculation can end in one that is up to 0.1 eV per atom above the lowest, with another gap and another ranking of the magnetic orders. In our tests against measurement, r²SCAN bound trivalent americium too weakly, by about 0.8 eV for each Am atom, and tetravalent by 0.4. So it can make americium divalent where it really isn't.", "The ground state's moments on americium are the spins alone, without the orbital moments that spin–orbit coupling brings. In trivalent americium, the usual kind, the orbital moment cancels the spin, so americium may really have no moment.", "r²SCAN puts the filled 5f levels of americium too high and the empty ones too low, which can close a gap, and then makes its magnetic order unreliable.", "Without a U, r²SCAN can turn an insulating sulfide or selenide with moments into a metal, as r²SCAN did GaV₄S₈ in our tests, though most such metals had no gap in HSE06 either.", "r²SCAN can give a metal moments that are too large, or that the real one lacks, and can choose the wrong order."], "caution": "Some of these results are doubtful; see the notes after them.", "structure": {"cell": {"a": 3.913, "b": 11.894, "c": 9.621}, "sites": [["Mn", "4a", 0, 0, 0], ["Am", "4c", 0, 0.2425, 0.25], ["Se", "4c", 0, 0.9294, 0.25], ["Se", "8f", 0, 0.3587, 0.5433]], "relaxed_in": "r²SCAN", "starting_structure": "a guess, made by putting other elements into another crystal's structure, with its cell estimated from like compounds, by learned potentials and a fit to DFT's volumes"}, "values": {"sites": {"Mn": {"Vzz_1e21_V_per_m2": 0.89, "asymmetry": 0.21, "Vzz_axis": "at 90° to its shortest bond (to Se)", "isotope": "55Mn", "quadrupole_coupling_size_MHz": 7.08, "highest_NQR_line_MHz": 2.11}, "Am": {"Vzz_1e21_V_per_m2": null}, "Se1": {"Vzz_1e21_V_per_m2": 16.2, "asymmetry": 0.83}, "Se2": {"Vzz_1e21_V_per_m2": -12.7, "asymmetry": 0.06}}}, "ground_state": {"method": "r²SCAN", "program": "dft", "energy_above_hull_meV_per_atom": 30, "magnetic_order": "ferromagnetic"}, "notes_on_the_results": {"notes": ["In 10²¹ V/m², Vzz comes out as +11.2 (asymmetry 0.82) at Am. That isn't given as a value, since the f shell may be partly filled, and this calculation can't be relied on for which of its orbitals are filled.", "By Löwdin's projections, Mn's d orbitals hold 5.37 electrons, and dxy + dx²−y² − (dxz + dyz)/2 − dz² is +0.01, with z along the axis of Vzz. These counts move charge from anions to cations, so they compare only between sites with like neighbours, and to about 0.03 electron. A positive imbalance makes Vzz more positive, but uneven p orbitals, which aren't counted, often outweigh it.", "At Se1 and Se2, a coarser mesh of k-points may change the gradient by up to a quarter, or by 0.04 × 10²¹ V/m² where it is small.", "Where the asymmetry is near 1, Vzz's sign and axis say little."]}, "run_times": {"this_property": ["r²SCAN single point with electric field gradients, 2 runs (10 atoms, spin-polarised): 2.4 min (864 k-points) and 6.0 min (1,800 k-points) on 16 vCPUs (Intel Xeon).", "r²SCAN single point (10 atoms, 432 k-points, spin-polarised): 86 s on 16 vCPUs (Intel Xeon).", "Together these used 2.6 vCPU-hours."]}}